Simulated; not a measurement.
{"formula": "HfNb3Co8", "space_group": "R3m", "property": "Bader charges", "method": {"name": "r²SCAN, with Bader's analysis of the density", "program": "our DFT code", "known_error": "In our tests on over 100 crystals, our DFT code's and VASP's mean charges of an element differed by 0.01 e in the median, and by about 0.3 e at most, in perchlorates, where our DFT code's match a calculation with all the electrons."}, "notes": ["Sites are numbered by element in the order of the structure's list, and are given only where an element's atoms differ by 0.05 e or more.", "A Bader charge is not an oxidation state: in a salt it's usually smaller, and in an alloy it also counts how the atoms share the space.", "Our own script averages the atoms' charges, and gives any maximum of the density on a bond between two like atoms of a non-metal or metalloid to those atoms.", "Electrons between the atoms, as in an electride, count as an atom's unless the density has a maximum there.", "The values leave out spin–orbit coupling.", "The remaining notes are on the crystal's structure and ground state.", "r²SCAN puts the magnetic metals Cr, Fe and Co too low in energy beside many of their compounds, so one that has been made can seem unstable, most of all where that element is among its competing phases.", "r²SCAN can give a metal moments that are too large, or that the real one lacks, and can choose the wrong order."], "values": {"mean_charges_e": {"Hf": 1.49, "Nb": 0.88, "Co": -0.52}, "charges_of_unlike_sites_e": {"Co1": -0.57, "Co2": -0.44, "Co3": -0.51, "Co4": -0.53}, "mean_basin_volumes_Å3": {"Hf": 13.1, "Nb": 14.5, "Co": 12.6}}, "structure": {"cell": {"a": 4.812, "c": 23.603}, "sites": [["Hf", "3a", 0, 0, 0], ["Nb", "3a", 0, 0, 0.1267], ["Nb", "3a", 0, 0, 0.4977], ["Nb", "3a", 0, 0, 0.6181], ["Co", "3a", 0, 0, 0.3116], ["Co", "3a", 0, 0, 0.8111], ["Co", "9b", 0.167, 0.833, 0.8949], ["Co", "9b", 0.1668, 0.8332, 0.3944]], "relaxed_in": "r²SCAN", "starting_structure": "a calculated one, made by putting other elements into a structure from the Materials Project or the Crystallography Open Database and relaxing it with the learned potential PET-OMat"}, "ground_state": {"method": "r²SCAN", "program": "our DFT code", "energy_above_hull_meV_per_atom": 42, "magnetic_order": "ferromagnetic"}, "run_times": {"this_property": ["Our DFT code, r²SCAN single point with Bader charges (12 atoms, 784 k-points, spin-polarised): 1.8 min on 16 vCPUs (AMD EPYC)."]}}